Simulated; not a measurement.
{"material": "Ru(0001) on HfO₂(101) (tetragonal zirconia structure)", "family": "metal films on oxides and halides", "design": {"metal": "Ru(0001)", "substrate": "t-HfO2(101)"}, "interface": "Ru(0001) on HfO₂(101) (tetragonal zirconia structure)", "metal_structure": "hcp", "model": "A clean film on a clean face, at 0 K. It is strained to a common cell with at least six of its atoms to a layer, and never to a smaller one or a multiple of that, even where the two lattices match, so it usually meets the face at many different sites. The work of adhesion is the work to part them, or twice the metal's surface energy if that is less. The contact angle follows from it by the Young–Dupré equation.", "method": "r²SCAN+rVV10 with PAW at 450 eV, in the DFT code. The learned potential PET-MAD searched for the face's reconstruction and the film's placing, and DFT relaxed the lowest that it found, with the ceramic's lower half held and the film's outer layers rigid. There is no dipole correction. Each material's crystal and surface energy, and an insulator's band edges, were calculated once beforehand, and aren't among this design's timed runs.", "check_against_measurements": {"summary": "The work of adhesion was compared with published wetting, mostly read at second hand (Harding 1970, Ogino 1973, Li 1992, Gladkikh 2015, and others). Nearly all is of liquid drops, whose works were divided by 0.78, the median ratio of the liquids' measured tensions to the calculated surface energies. On 46 pairs, changes were 0.73 J/m² off, against 0.84 for predicting none, but changes of substrate alone were no better than predicting none, and Fe, Co and Ni on silica came out about 1 J/m² too low. So the least change is supported only for a change of metal. A single contact angle, fitted to all pairs, does better, at 0.60. Pairs that reacted in the laboratory were left out, though some are allowed here, such as Ti on MgO. The angle was not scored, and the height and the barrier are unchecked. Three pairs that were found later, on Y₂O₃ and BaTiO₃, were missed by 0.4 to 0.6 J/m², and leave those figures nearly as they are. Only 16 of the listed crystals were compared, so the rest are unchecked, as are films of Sb, Bi and compounds.", "properties": {"work of adhesion": {"bar": "missed, with an error in a change of 0.73 J/m² where at most 0.45 was allowed, and 73% of signs right where 80% were needed", "least_change_taken_as_resolved": "0.8 J/m²"}}, "failed": {"a work of adhesion's change between two substrates": "an error in a change of 0.68 J/m², against a bar of 0.45 and 0.60 for predicting no change"}}, "work_of_adhesion_J_per_m2": 1.68, "work_to_part_J_per_m2": 1.68, "work_to_part_before_sides_relax_J_per_m2": 2.09, "work_to_part_by_PET_MAD_J_per_m2": 1.11, "given_back_as_sides_relax_J_per_m2": {"film": 0.09, "ceramic": 0.32}, "contact_angle_degrees": 119, "metal_surface_energy_J_per_m2": 3.24, "ceramic_surface_energy_mean_of_both_faces_J_per_m2": 1.57, "first_layer_above_highest_ceramic_atom_angstrom": 1.59, "first_layer_to_nearest_ceramic_atom": {"Ru–O": {"least_angstrom": 2.14, "mean_angstrom": 2.34, "film_atoms": 7, "film_atoms_near_the_least": 6, "near_means_within_angstrom": 0.35}, "Ru–Hf": {"least_angstrom": 2.84, "mean_angstrom": 3.07, "film_atoms": 7, "film_atoms_near_the_least": 6, "near_means_within_angstrom": 0.35}}, "in_the_top_angstrom_of_a_cell_of_the_bare_face": "2 O and 2 Hf", "area_angstrom2": 44.9, "film_principal_strains": [0.0176, 0.0007], "angle_as_laid_between_film_shortest_in_plane_bond_and_face_shortest_repeat_degrees": 19.4, "k_mesh": [4, 4, 1], "electron_barrier_with_HSE06_edges_eV": 2.39, "ceramic_HSE06_gap_on_its_mesh_eV": 6.36, "barrier_range_over_the_middle_atoms_eV": 0.51, "barrier_definition": "The bulk's HSE06 conduction edge, lined up on the electrostatic potential at the slab's middle atoms, less the slab's r²SCAN+rVV10 Fermi level. The range is the span of those atoms' line-ups. That span is between single sites of a thin, relaxed slab, and isn't the mean's error. In 173 test designs the innermost atoms alone moved the mean by at most about 0.25 eV.", "bulk_HSE06_and_r2SCAN_edges_seconds_on_16_CPUs": 11, "structure_relaxed_by_PET_MAD": {"cell_angstrom": [[0.0, -7.137, 0.0], [6.285, -3.569, 0.0], [0.0, 0.0, 26.914]], "elements": ["O", "O", "O", "O", "Hf", "Hf", "Hf", "Hf", "O", "O", "O", "O", "O", "O", "O", "O", "Hf", "Hf", "Hf", "Hf", "O", "O", "O", "O", "O", "O", "O", "O", "Hf", "Hf", "Hf", "Hf", "O", "O", "O", "O", "Ru", "Ru", "Ru", "Ru", "Ru", "Ru", "Ru", "Ru", "Ru", "Ru", "Ru", "Ru", "Ru", "Ru", "Ru", "Ru", "Ru", "Ru", "Ru", "Ru", "Ru", "Ru", "Ru", "Ru", "Ru", "Ru", "Ru", "Ru"], "positions_angstrom": [[5.249, -5.54, 5.5], [5.249, -9.108, 5.5], [1.784, -7.182, 5.749], [1.784, -3.613, 5.749], [4.037, -7.074, 6.448], [4.037, -3.506, 6.448], [0.816, -5.418, 6.359], [0.816, -1.849, 6.359], [3.204, -5.347, 7.045], [3.204, -8.916, 7.045], [5.906, -7.262, 7.266], [5.906, -3.693, 7.266], [1.049, -5.47, 8.417], [1.049, -1.901, 8.417], [3.782, -7.137, 8.719], [3.782, -3.569, 8.719], [6.078, -7.137, 9.303], [6.078, -3.569, 9.303], [2.936, -5.353, 9.303], [2.936, -1.784, 9.303], [5.235, -5.348, 9.968], [5.219, -8.96, 9.962], [1.65, -7.222, 10.16], [1.683, -3.65, 10.218], [3.122, -5.543, 11.394], [3.091, -1.684, 11.4], [5.738, -7.182, 11.66], [5.928, -3.586, 11.726], [1.842, -7.179, 12.204], [1.825, -3.613, 12.258], [5.011, -5.359, 12.271], [4.967, -8.982, 12.273], [1.02, -5.365, 12.881], [0.894, -1.898, 12.844], [3.68, -7.201, 13.381], [3.726, -3.551, 12.97], [2.453, -7.682, 15.136], [3.374, -10.304, 15.039], [6.008, -10.778, 15.121], [4.226, -12.845, 15.076], [6.914, -13.229, 14.983], [5.087, -15.387, 15.095], [1.438, -12.333, 15.024], [7.204, -11.799, 17.139], [1.808, -10.761, 17.068], [4.5, -11.285, 17.124], [2.688, -13.29, 17.15], [5.437, -13.806, 17.13], [3.608, -8.75, 17.153], [6.306, -16.354, 17.126], [2.409, -7.71, 19.286], [3.307, -10.259, 19.286], [6.001, -10.769, 19.286], [4.205, -12.808, 19.286], [6.898, -13.318, 19.286], [5.103, -15.357, 19.286], [1.511, -12.299, 19.286], [7.198, -11.789, 21.414], [1.81, -10.769, 21.414], [4.504, -11.279, 21.414], [2.708, -13.318, 21.414], [5.402, -13.828, 21.414], [3.606, -8.73, 21.414], [6.3, -16.377, 21.414]]}, "structure_relaxed_by_DFT": {"cell_angstrom": [[0.0, -7.137, 0.0], [6.285, -3.569, 0.0], [0.0, 0.0, 26.914]], "elements": ["O", "O", "O", "O", "Hf", "Hf", "Hf", "Hf", "O", "O", "O", "O", "O", "O", "O", "O", "Hf", "Hf", "Hf", "Hf", "O", "O", "O", "O", "O", "O", "O", "O", "Hf", "Hf", "Hf", "Hf", "O", "O", "O", "O", "Ru", "Ru", "Ru", "Ru", "Ru", "Ru", "Ru", "Ru", "Ru", "Ru", "Ru", "Ru", "Ru", "Ru", "Ru", "Ru", "Ru", "Ru", "Ru", "Ru", "Ru", "Ru", "Ru", "Ru", "Ru", "Ru", "Ru", "Ru"], "positions_angstrom": [[5.249, -5.54, 5.5], [5.249, -9.108, 5.5], [1.784, -7.182, 5.749], [1.784, -3.613, 5.749], [4.037, -7.074, 6.448], [4.037, -3.506, 6.448], [0.816, -5.418, 6.359], [0.816, -1.849, 6.359], [3.204, -5.347, 7.045], [3.204, -8.916, 7.045], [5.906, -7.262, 7.266], [5.906, -3.693, 7.266], [1.049, -5.47, 8.417], [1.049, -1.901, 8.417], [3.782, -7.137, 8.719], [3.782, -3.569, 8.719], [6.078, -7.137, 9.303], [6.078, -3.569, 9.303], [2.936, -5.353, 9.303], [2.936, -1.784, 9.303], [5.213, -5.348, 9.882], [5.209, -8.962, 9.885], [1.655, -7.21, 10.134], [1.69, -3.648, 10.205], [3.138, -5.553, 11.392], [3.112, -1.659, 11.383], [5.697, -7.175, 11.592], [5.923, -3.601, 11.657], [1.855, -7.188, 12.176], [1.845, -3.617, 12.242], [5.023, -5.356, 12.274], [5.01, -8.992, 12.267], [0.983, -5.368, 12.767], [0.886, -1.906, 12.765], [3.701, -7.217, 13.394], [3.739, -3.53, 12.918], [2.378, -7.682, 15.065], [3.315, -10.311, 14.981], [5.936, -10.778, 15.035], [4.161, -12.86, 14.997], [6.862, -13.236, 14.907], [4.993, -15.362, 14.998], [1.369, -12.332, 14.939], [7.132, -11.784, 17.052], [1.743, -10.763, 17.001], [4.452, -11.284, 17.049], [2.629, -13.294, 17.074], [5.367, -13.811, 17.055], [3.551, -8.74, 17.084], [6.23, -16.36, 17.032], [2.347, -7.709, 19.161], [3.245, -10.258, 19.161], [5.938, -10.768, 19.161], [4.142, -12.807, 19.161], [6.836, -13.316, 19.161], [5.04, -15.356, 19.161], [1.449, -12.297, 19.161], [7.136, -11.787, 21.289], [1.748, -10.768, 21.289], [4.442, -11.277, 21.289], [2.646, -13.317, 21.289], [5.34, -13.826, 21.289], [3.544, -8.728, 21.289], [6.238, -16.375, 21.289]]}, "notes_on_the_results": {"warnings": ["The ceramic's top, from which the height is taken, is at its highest O, and 0.30 Å above the bare face's. Of the atoms in its outer 1 Å, 1 of 4 O has risen by 0.30 Å, 2 of 4 Hf have risen by 0.11 to 0.12 Å and 1 of 4 O has sunk by 0.18 Å. The rest have kept their heights within 0.1 Å."]}, "run_times": ["search of a film's placings with PET-MAD (64 atoms): 49 s on 16 vCPUs (AMD EPYC).", "r²SCAN+rVV10 relaxation of a slab, 5 runs (28 to 64 atoms): 38 to 273 s each on 16 vCPUs (AMD EPYC).", "r²SCAN+rVV10 levels of a slab (64 atoms): 43 s on 16 vCPUs (AMD EPYC)."]}